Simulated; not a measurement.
{"reaction": "InCl2(NMe2) → InCl(NMe2) + Cl", "what": "Loss of Cl from dichloro(dimethylamido)indium as a radical, in the gas", "ligands": {"NMe2": "dimethylamido"}, "about": "Each species is calculated as one uncharged molecule in vacuum, in its lowest form found, whatever its form in a real solid, liquid or vapour. Molecules are chosen to fill series, and some have never been made.", "series": ["Loss of Cl from MCl2(NMe2) as a radical, in the gas", "Loss of X from In(NMe2)X2 as a radical, in the gas", "Loss of Cl from InCl2Z as a radical, in the gas", "Loss of Cl from InClₙ(NMe2)₃₋ₙ as a radical, in the gas"], "method": {"program": "The DFT code, in Gaussian basis sets, with all electrons and scalar relativity (X2C).", "structures": "Shapes, conformers and spins were searched with the learned potential OrbMol-v2. The lowest few of each spin were then relaxed in PBE0-D3(BJ), which also gave the harmonic vibrations. That used x2c-TZVPPall on C and H, and the energies' basis on other atoms.", "energies": "Single points on those structures, each with a search for lower electronic states, in x2c-TZVPPall (quadruple zeta from K on) with added diffuse functions, and with no counterpoise correction. Open shells are unrestricted, and so is a singlet where that lowers it. Each species has the spin that is lowest in ωB97M-V, which is the main method. ωB97M(2) is a double hybrid.", "CCSD(T)": "On restricted Hartree–Fock orbitals, in x2c-TZVPPall, plus MP2's change on going to x2c-QZVPPall with added diffuse functions. Hf to Hg instead have cc-pwCVTZ-PP and cc-pwCVQZ-PP, with core potentials. The valence is correlated, with any shells just under it, and the rest is frozen. It isn't extrapolated to a complete basis.", "thermal_terms": "An ideal gas at 1 bar, of rigid rotors with PBE0-D3(BJ)'s unscaled harmonic vibrations. The entropy of modes under about 100 cm⁻¹ is damped by Grimme's formula. Only one conformer counts, so entropies and free energies of floppy molecules are rough. All the methods share these terms, and the spin–orbit shift.", "charges_and_bond_orders": "Intrinsic charges and spin populations come from the DFT code's own form of intrinsic atomic orbitals, and bond orders are Wiberg–Mayer indices in similar orbitals.", "spin_orbit_coupling": "Its shift is that of self-consistent two-component PBE0, in a triple-zeta basis with spin–orbit core potentials on heavy atoms. A light degenerate radical has its first-order lowering instead, and a free F, Cl or Br atom has its hydride's shift plus that lowering (an atom's from the DFT code's built-in PBE atom)."}, "check_against_measurements": "This reaction counts as unchecked, as the check had too few cases like it. On 36 measured main-group bond enthalpies (nearly all to H, halogens or alkyls, and none of them to Ga or In), ωB97M-V is off by a mean of 10 kJ/mol (3.1%), and passes the marks that were set beforehand.", "check_of_the_search": "Of 139 random reactions that were searched again, with 2.5 times the effort and other random starts, 0 of 263 species and 2 of 32 saddles came out over 4 kJ/mol lower. The largest fall in a barrier was 41 kJ/mol (13%). The reaction enthalpies moved by a mean of 0.1 kJ/mol (0.04%). That leaves out 1 whose repeat hadn't ended.", "products_less_reactants": {"enthalpy_at_298_K_kJ_per_mol": {"ωB97M-V": 369.2, "PBE0-D3(BJ)": 356.4, "r²SCAN-D4": 353.8, "ωB97M(2)": 372.9, "CCSD(T)": 357.6}, "agreement": "The 5 values agree on its sign. They span 19 kJ/mol, or 5% of ωB97M-V's.", "its_parts_kJ_per_mol": {"ωB97M-V electronic energy": 379.4, "spin–orbit shift": -3.2, "PBE0-D3(BJ) zero-point energy": -11.2, "heating to 298 K": 4.2}, "PBE0-D3(BJ)_entropy_at_298_K_J_per_mol_K": 165, "ωB97M-V_Gibbs_energy_at_1_bar_kJ_per_mol": {"298 K": 320, "500 K": 286, "700 K": 252}, "D3(BJ)_dispersion's_part_of_PBE0's_value_kJ_per_mol": 4.4}, "the_broken_bond_in_PBE0-D3(BJ)": {"ligand": "Cl", "distances_Å": {"In–Cl": 2.31}, "bond_order": 0.9, "relaxed_force_constant_N_per_m": 215, "ligand's_intrinsic_charge_e": -0.37, "ligand's_Bader_charge_e": -0.58, "electronic_energy_to_part_the_unrelaxed_fragments_kJ_per_mol": 383, "their_relaxation_afterwards_kJ_per_mol": {"the rest": -20, "the ligand": 0}}, "ceilings_on_the_rate": {"method": "A rough ceiling, as no path was searched: the equilibrium constant, times the rate at which the two products would rejoin if every collision of hard spheres 5 Å across did so, and at most kT/h. A barrier to rejoining, a change of spin or the need to line up makes the real rate lower, perhaps by powers of ten. It's the forward rate alone, in the high-pressure limit, so a small molecule at a reactor's pressure can be far slower, and a surface far faster. The rates aren't checked against measurements, and an error of 10 kJ/mol changes one 8-fold at 300 °C. The methods share their entropies, whose error can be tenfold too, and isn't in the spread.", "200 °C": {"log10_of_the_rate_per_s": {"ωB97M-V": -22.3, "PBE0-D3(BJ)": -20.8, "r²SCAN-D4": -20.5, "ωB97M(2)": -22.7, "CCSD(T)": -21.0}, "spread_across_methods_in_powers_of_ten": 2.1, "in_ωB97M-V": {"set_by": "the products' parting", "ΔH_kJ_per_mol": 370, "log10_of_the_prefactor_of_exp(−ΔH/RT)_per_s": 18.6}}, "300 °C": {"log10_of_the_rate_per_s": {"ωB97M-V": -15.2, "PBE0-D3(BJ)": -14.0, "r²SCAN-D4": -13.7, "ωB97M(2)": -15.5, "CCSD(T)": -14.1}, "spread_across_methods_in_powers_of_ten": 1.7, "in_ωB97M-V": {"set_by": "the products' parting", "ΔH_kJ_per_mol": 370, "log10_of_the_prefactor_of_exp(−ΔH/RT)_per_s": 18.6}}, "400 °C": {"log10_of_the_rate_per_s": {"ωB97M-V": -10.2, "PBE0-D3(BJ)": -9.2, "r²SCAN-D4": -9.0, "ωB97M(2)": -10.5, "CCSD(T)": -9.3}, "spread_across_methods_in_powers_of_ten": 1.5, "in_ωB97M-V": {"set_by": "the products' parting", "ΔH_kJ_per_mol": 371, "log10_of_the_prefactor_of_exp(−ΔH/RT)_per_s": 18.6}}}, "species": [{"species": "InCl2(NMe2)", "name": "dichloro(dimethylamido)indium", "formula": "C2H6Cl2InN", "spin": "singlet", "starts_relaxed": {"by the learned potential": 24, "by DFT, until clearly higher": 1}, "in_PBE0-D3(BJ)": {"bonds_to_the_centre": [{"ligand": "Cl", "count": 2, "distances_Å": {"In–Cl": 2.31}, "bond_order": 0.9, "relaxed_force_constant_N_per_m": 215, "ligand's_intrinsic_charge_e": -0.37}, {"ligand": "NMe2", "count": 1, "distances_Å": {"In–N": 1.985}, "bond_order": 0.94, "relaxed_force_constant_N_per_m": 335, "ligand's_intrinsic_charge_e": -0.29}], "angles_degrees": {"Cl–In–Cl": [119], "Cl–In–N": [120]}, "centre's_charge_e": {"intrinsic": 1.03, "Bader": 1.61}, "dipole_moment_D": 2.83, "highest_filled_level_eV": -6.68, "orbital_gap_eV": 4.63, "zero_point_energy_kJ_per_mol": 219.4, "entropy_at_298_K_J_per_mol_K": 408, "strongest_harmonic_infrared_bands_[cm⁻¹,km/mol]": [[382, 71], [1008, 106], [1242, 71], [2982, 206], [3017, 82]], "atoms_Å": "In 0.000 0.000 0.000; Cl -1.329 -0.650 1.774; Cl -0.655 1.784 -1.312; C 2.561 -0.605 -1.484; N 1.689 -0.964 -0.394; C 2.152 -2.082 0.388; H 2.685 -1.440 -2.187; H 2.164 0.244 -2.042; H 3.561 -0.329 -1.121; H 2.257 -2.985 -0.228; H 1.457 -2.312 1.198; H 3.133 -1.876 0.839"}}, {"species": "InCl(NMe2)", "name": "chloro(dimethylamido)indium", "formula": "C2H6ClInN", "spin": "doublet", "⟨S²⟩_in_ωB97M-V": 0.755, "starts_relaxed": {"by the learned potential": 24, "by DFT, until clearly higher": 2}, "in_PBE0-D3(BJ)": {"bonds_to_the_centre": [{"ligand": "Cl", "count": 1, "distances_Å": {"In–Cl": 2.467}, "bond_order": 0.82, "relaxed_force_constant_N_per_m": 119, "ligand's_intrinsic_charge_e": -0.5}, {"ligand": "NMe2", "count": 1, "distances_Å": {"In–N": 2.612}, "bond_order": 0.31, "relaxed_force_constant_N_per_m": 22, "ligand's_intrinsic_charge_e": 0.16}], "angles_degrees": {"Cl–In–N": [86]}, "centre's_charge_e": {"intrinsic": 0.34, "Bader": 0.66}, "centre's_intrinsic_spin_population": -0.01, "dipole_moment_D": 5.78, "highest_filled_level_eV": -6.28, "orbital_gap_eV": 2.99, "zero_point_energy_kJ_per_mol": 208.2, "entropy_at_298_K_J_per_mol_K": 408, "strongest_harmonic_infrared_bands_[cm⁻¹,km/mol]": [[278, 73], [953, 27], [1405, 20], [2989, 28], [3042, 17]], "atoms_Å": "In 0.000 0.000 0.000; Cl -1.683 -1.292 -1.259; C 2.135 1.461 -2.446; N 0.997 0.610 -2.336; C 0.492 0.144 -3.586; H 2.952 0.955 -2.978; H 1.891 2.358 -3.031; H 2.487 1.767 -1.460; H -0.396 -0.465 -3.427; H 0.255 0.990 -4.246; H 1.257 -0.450 -4.104"}}, {"species": "Cl", "name": "chlorine atom", "formula": "Cl", "smiles": "[Cl]", "spin": "doublet", "⟨S²⟩_in_ωB97M-V": 0.752}], "run_times": ["search over shapes, conformers and spins, with the learned potential OrbMol-v2, 2 runs (11 to 12 atoms): 31 to 48 s each on 4 vCPUs (AMD EPYC).", "PBE0-D3(BJ) relaxations and vibrations, in the DFT code (12 atoms): 151 s on 8 vCPUs (AMD EPYC).", "single points in four functionals, with PBE0's charges and bond orders, in the DFT code (12 atoms): 81 s on 8 vCPUs (AMD EPYC).", "PBE0-D3(BJ) relaxations and vibrations, in the DFT code, 2 runs (1 to 11 atoms): 5 to 348 s each on 4 vCPUs (AMD EPYC, Intel Xeon).", "single points in four functionals, with PBE0's charges and bond orders, in the DFT code, 2 runs (1 to 11 atoms): 7 to 164 s each on 4 vCPUs (AMD EPYC, Intel Xeon).", "PBE0 single points without and with spin–orbit coupling, in the DFT code, 3 runs (2 to 12 atoms): 3 to 134 s each on 4 vCPUs (AMD EPYC).", "CCSD(T) in a triple-zeta basis, and MP2 in a quadruple-zeta one, in the DFT code, 2 runs (11 to 12 atoms): 85 to 343 s each on 16 vCPUs (AMD EPYC, Intel Xeon).", "CCSD(T) in a triple-zeta basis, and MP2 in a quadruple-zeta one, in the DFT code (1 atoms): 4 s on 4 vCPUs (AMD EPYC).", "PBE0-D3(BJ) single points of the two unrelaxed fragments, in the DFT code (11 atoms): 17 s on 4 vCPUs (AMD EPYC)."]}